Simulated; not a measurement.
{"formula": "Hf2NbZn2", "space_group": "C2/m", "property": "relaxed structure and formation energy", "method": {"name": "r²SCAN", "program": "dft", "known_error": "On alloys and other crystals with few anions or none in our tests, it missed measured formation enthalpies by 0.05 eV per atom and volumes by 1.5% on average. Its competing phases and elements may have used any of our builds. Put on one zero, their energies agreed within 0.13 meV per atom in nine of ten, but about one magnetic run in fifty ended in another state."}, "notes": ["DFT took every step of the relaxation. No distortion of lower symmetry was looked for, except any that an order of spins or orbitals brings, so the crystal may be unstable against one.", "The values with spin–orbit coupling rest on a further run, with no atom moved. All the others leave it out.", "The hull is built from a list of measured and predicted phases of these elements, in the same method. Most of those were relaxed by a learned potential and then loosely by DFT, which in a few left the potential's cell as it was.", "In our tests the cohesive energies of 22 transition metals missed by 0.4 eV per atom on average, and a compound carries its elements' errors in proportion.", "The states at the Fermi level are averaged over about 0.1 eV.", "The formation energy is relative to hcp Hf, bcc Nb and hcp Zn.", "Our list of phases has no other structure of this formula, so none was compared."], "caution": "Some of these results are doubtful; see the notes after them.", "structure": {"cell": {"a": 13.527, "b": 4.488, "c": 3.042, "beta": 102.96}, "sites": [["Hf", "4i", 0.3891, 0, 0.1849], ["Nb", "2a", 0, 0, 0], ["Zn", "4i", 0.1973, 0, 0.4661]], "relaxed_in": "r²SCAN", "before_relaxation": {"source": "a calculated one from the Alexandria database", "space_group": "C2/m", "cell": {"a": 13.566, "b": 4.556, "c": 3.039, "beta": 102.32}, "sites": [["Hf", "4i", 0.3907, 0, 0.1805], ["Nb", "2a", 0, 0, 0], ["Zn", "4i", 0.1972, 0, 0.4695]]}}, "values": {"formation_energy_eV_per_atom": -0.094, "energy_above_hull_meV_per_atom": 103, "cohesive_energy_eV_per_atom": 4.51, "band_gap_eV": 0.0, "states_at_fermi_level_per_eV_per_atom": 0.68, "unenhanced_sommerfeld_coefficient_mJ_per_K2_per_mol_of_atoms": 1.61, "density_g_per_cm3": 10.72, "volume_Å3_per_atom": 17.99, "magnetic_order": "none", "formation_energy_with_spin_orbit_eV_per_atom": -0.094, "band_gap_with_spin_orbit_eV": 0.0, "states_at_fermi_level_with_spin_orbit_per_eV_per_atom": 0.69, "dimensions_of_bonding": 3, "is_polar": false, "nearest_neighbours_Å": {"Zn–Zn": 2.64, "Nb–Zn": 2.73, "Hf–Nb": 2.82}, "neighbours": {"Hf": "4 Nb (2 at 2.82 and 2 at 3.43 Å), 6 Zn at 2.84 to 3.05 Å and 4 Hf (2 at 3.04, 1 at 3.18 and 1 at 3.43 Å)", "Nb": "2 Zn at 2.73 Å, 8 Hf (4 at 2.82 and 4 at 3.43 Å) and 2 Nb at 3.04 Å [2 more Zn at 3.42 Å]", "Zn": "4 Zn (2 at 2.64 and 2 at 3.04 Å), 1 Nb at 2.73 Å and 6 Hf at 2.84 to 3.05 Å"}, "lowest_mixture_of_other_formulas": [{"formula": "Hf2Zn", "space_group": "I4/mmm", "share_of_atoms": 0.6, "formation_energy_eV_per_atom": -0.202, "structure_is_from": "the Materials Project"}, {"formula": "Nb6Zn7", "space_group": "R-3m", "share_of_atoms": 0.371, "formation_energy_eV_per_atom": -0.204, "structure_is_from": "the Materials Project"}, {"formula": "Nb", "share_of_atoms": 0.029}], "energy_above_that_mixture_meV_per_atom": 103, "lower_form_from_a_second_start": {"space_group": "Cmmm", "cell": {"a": 4.009, "b": 14.372, "c": 3.155}, "sites": [["Hf", "4i", 0, 0.1138, 0], ["Nb", "2c", 0.5, 0, 0.5], ["Zn", "4j", 0, 0.2983, 0.5]]}}, "notes_on_the_results": {"notes": ["Started from a learned potential's guess instead, DFT relaxes the crystal into another form, with space group Cmmm and 18.18 Å³ per atom, which is 38 meV per atom lower, and which the energy above the hull doesn't count.", "Neighbours in that form: Hf has 6 Zn (4 at 2.85 and 2 at 3.08 Å), 4 Nb at 3.03 Å and 3 Hf (2 at 3.15 and 1 at 3.27 Å). Nb has 2 Zn at 2.90 Å, 8 Hf at 3.03 Å and 2 Nb at 3.15 Å [cuboctahedron]. Zn has 4 Zn (2 at 2.44 and 2 at 3.15 Å, the nearest two 111° apart), 6 Hf (4 at 2.85 and 2 at 3.08 Å) and 1 Nb at 2.90 Å.", "The other values and the later notes are of the crystal, and not of that form.", "No lower state came from starting with parallel or opposed spins."]}, "run_times": {"relaxation_and_ground_state": ["The learned potential PET-MAD, first guess at the structure, which DFT may not use (5 atoms): 12 s on 4 vCPUs (AMD EPYC).", "r²SCAN single point, 21 runs: from 6 s (5 atoms, 360 k-points, spin-polarised, light settings) to 36 s (5 atoms, 960 k-points) on 4 vCPUs, summing to 5.4 min.", "r²SCAN single point, 9 runs (10 atoms, spin-polarised, light settings): from 6 s (192 k-points) to 33 s (240 k-points) on 16 vCPUs, summing to 2.2 min.", "r²SCAN relaxation, 4 runs (5 atoms): from 5 s (432 k-points, 7 steps) to 22 s (960 k-points, 5 steps) on 16 vCPUs, summing to 43 s.", "r²SCAN relaxation (5 atoms, 160 k-points, 5 steps): 19 s on 4 vCPUs (Intel Xeon).", "r²SCAN single point with band energies (5 atoms, 528 k-points, bands at 614 k-points): 18 s on 16 vCPUs (Intel Xeon).", "r²SCAN single point with density of states (5 atoms, 270 k-points, 2,160-point k-mesh for the density of states): 9 s on 16 vCPUs (Intel Xeon).", "r²SCAN+SOC single point with density of states (5 atoms, 270 k-points, 2,160-point k-mesh for the density of states): 75 s on 16 vCPUs (Intel Xeon).", "Together these used 98 vCPU-minutes."]}}